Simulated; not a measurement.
{"formula": "Cs2(SH)Cl", "space_group": "P4/nmm", "property": "orbital make-up of the electronic states", "method": {"name": "r²SCAN+rVV10, with Löwdin's projections of the states", "program": "our DFT code", "known_error": "In our tests on 61 crystals, our DFT code and VASP agreed within 0.05 eV on a centre and 1 point on a share nine times in ten, but another choice of orbitals often changes a share by 10 to 60% of itself, and typically moves a centre by 0.1 eV, or by 0.3 for an early metal's d and 0.7 for a metal's p."}, "notes": ["Our DFT code projects the states on free atoms' orbitals, made orthogonal by Löwdin's method, and our own script averages over energy, so counts and shares are approximate.", "A shell's centre is the mean energy of the middle 80% of its filled states, over all its element's atoms, and its marks are the means around their 10% and 90% points. Its count includes its share of the bonds, so a formally empty shell has one too.", "Energies are from the valence-band top, and states are counted down to −12 eV, or −17 for Cs 5p, S 3p and Cl 3p. A shell may have gaps between its marks, so its centre is a mean and needn't be a level. Weight in a distant band can pull a mark far out, and the centre too.", "The shares of the highest filled and the lowest empty state are means over any states that are degenerate with them. Those within 0.3 eV can differ, since a flatter band nearby can outweigh that state.", "The empty d shell of Cs isn't projected on, so the other atoms' shares take in part of that weight.", "These states are calculated without spin–orbit coupling, which would split Cs 5p.", "The remaining notes are on the crystal's structure and ground state.", "The gap in r²SCAN+rVV10 is typically 20 to 30% too narrow, by our tests."], "caution": "Some of these results are doubtful; see the notes after them.", "values": {"filled_shells": {"Cs 5p": {"electrons_per_atom": 6.0, "centre_eV": -7.3, "lower_mark_eV": -7.7, "upper_mark_eV": -6.9}, "H 1s": {"electrons_per_atom": 0.9, "centre_eV": -7.43, "lower_mark_eV": -11.8, "upper_mark_eV": -3.7}, "S 3p": {"electrons_per_atom": 5.0, "centre_eV": -0.86, "lower_mark_eV": null, "upper_mark_eV": -0.1}, "Cl 3p": {"electrons_per_atom": 5.8, "centre_eV": -1.56, "lower_mark_eV": -1.8, "upper_mark_eV": -1.4}}, "shares_within_0.3_eV_of_the_valence_band_top_percent": {"S 3p": 90, "Cl 3p": 4, "the rest": 6}, "shares_within_0.3_eV_of_the_conduction_band_bottom_percent": {"H 1s": 18, "S 3p": 13, "the rest": 69}, "shares_of_the_highest_filled_state_percent": {"S 3p": 95, "Cl 3p": 1, "the rest": 5}, "shares_of_the_lowest_empty_state_percent": {"H 1s": 18, "S 3p": 13, "the rest": 69}}, "structure": {"origin_choice": 2, "cell": {"a": 6.068, "c": 7.879}, "sites": [["Cs", "2a", 0.75, 0.25, 0], ["Cs", "2b", 0.75, 0.25, 0.5], ["H", "2c", 0.25, 0.25, 0.0822], ["S", "2c", 0.25, 0.25, 0.2533], ["Cl", "2c", 0.25, 0.25, 0.7531]], "relaxed_in": "r²SCAN+rVV10", "starting_structure": "a calculated one from the Alexandria database"}, "ground_state": {"method": "r²SCAN+rVV10", "program": "our DFT code", "energy_above_hull_meV_per_atom": 13, "magnetic_order": "none"}, "notes_on_the_results": {"notes": ["Part of S 3p lies far down, among the s bands, which pull its lower mark down to −4.0 eV, so that isn't given as a value.", "The highest energy at which Cs 5p holds most of the states is −6.66 eV, and the next band begins 2.55 eV above that.", "The rest of the states lies in shells that aren't named, such as most elements' outer s, or in no orbital, as between the atoms. At the conduction-band bottom it is so large that the named shells are a poor description. Most metals' empty p shells aren't projected on, so their neighbours' counts and shares take in part of that weight.", "The remaining notes are on the crystal's structure and ground state.", "The crystal's relaxation moved far from the starting structure.", "The crystal's relaxation began in space group P2_1/m with 10 atoms in the primitive cell, and ended within 0.03 Å of the higher symmetry of space group P4/nmm."]}, "run_times": {"this_property": ["Our DFT code, r²SCAN+rVV10 single point with density of states (10 atoms, 4×4×4 k-mesh, 567-point k-mesh for the density of states): 26 s on 16 vCPUs (Intel Xeon)."]}}